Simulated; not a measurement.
{"formula": "Ti6Zn2CN", "space_group": "Fm-3m", "property": "electric field gradients and quadrupole couplings", "method": {"name": "r²SCAN", "program": "dft", "known_error": "In our tests on 74 crystals, none a known magnet or with a U, 83 quadrupole couplings lay typically 10% from the measured ones, but small ones can be far off, and in four salts with nearly degenerate d orbitals Fe's Mössbauer splittings were mostly 1.6 to 3 times too large."}, "notes": ["The gradients are for atoms at rest. Vzz is the tensor's principal value of largest size. A coupling is the size of eQVzz/h, for the isotope's tabulated quadrupole moment Q (Stone, IAEA, INDC(NDS)-0833, 2021)."], "caution": "Some of these results are doubtful; see the notes after them.", "values": {"sites": {"Ti": {"Vzz_1e21_V_per_m2": -10.7, "asymmetry": 0.0, "Vzz_axis": "along ⟨100⟩ (along its bonds to C and N)", "isotope": "49Ti", "quadrupole_coupling_size_MHz": 63.7, "highest_NQR_line_MHz": 13.6}, "Zn": {"Vzz_1e21_V_per_m2": 0.0}, "C": {"Vzz_1e21_V_per_m2": 0.0}, "N": {"Vzz_1e21_V_per_m2": 0.0}}}, "structure": {"cell": {"a": 8.234}, "sites": [["Ti", "24e", 0.2506, 0, 0], ["Zn", "8c", 0.25, 0.25, 0.25], ["C", "4a", 0, 0, 0], ["N", "4b", 0.5, 0.5, 0.5]], "relaxed_in": "r²SCAN", "starting_structure": "a calculated one from the Alexandria database"}, "ground_state": {"method": "r²SCAN", "program": "dft", "energy_above_hull_meV_per_atom": 11, "magnetic_order": "ferromagnetic", "kind_of_order_is_decided_in_this_method": false}, "notes_on_the_results": {"notes": ["The run for the nuclei lost most of the crystal's weak moments, so its values aren't those of the magnetic state.", "Among the atoms of Ti, Vzz lies along 3 different directions.", "The remaining notes are on the crystal's structure and ground state.", "The magnetic order is undecided, since the lowest states are too close to rank with confidence. DFT often gives a metal weak moments that the real one lacks, so this one's may not be real."]}, "run_times": {"this_property": ["r²SCAN single point with electric field gradients, 2 runs (10 atoms, spin-polarised): 19 s (11×11×11 k-mesh) and 30 s (14×14×14 k-mesh) on 16 vCPUs (AMD EPYC)."]}}